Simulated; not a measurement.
{"formula": "HgCdTe2", "space_group": "Pmn2_1", "property": "band gap", "method": {"name": "HSE06, without phonons or spin–orbit coupling, but for the values that name the coupling", "program": "dft"}, "notes": ["The change that spin–orbit coupling makes to the gap is from HSE06 made self-consistent with it.", "The gap with the coupling is the one to compare with measurement.", "In our tests on 16 gaps under 4 eV, HSE06 with the coupling was 0.2 eV narrower than measured on average, and it can be 1 eV narrower in an ionic crystal.", "The remaining notes are on the crystal's structure and ground state.", "The ground state's two gaps alone don't show whether spin–orbit coupling has inverted the bands."], "caution": "Some of these results are doubtful; see the notes after them.", "structure": {"cell": {"a": 4.604, "b": 7.965, "c": 7.568}, "sites": [["Hg", "2a", 0, 0.0829, 0], ["Cd", "2a", 0, 0.4177, 0.4997], ["Te", "2a", 0, 0.0841, 0.3739], ["Te", "2a", 0, 0.4173, 0.8729]], "relaxed_in": "r²SCAN+rVV10", "starting_structure": "a calculated one from the Alexandria database"}, "values": {"band_gap_eV": 0.72, "gap_type": "direct", "valence_top_at": "Γ", "conduction_bottom_at": "Γ", "least_direct_gap_eV": 0.72, "band_gap_with_spin_orbit_eV": 0.43, "least_direct_gap_with_spin_orbit_eV": 0.43}, "ground_state": {"method": "r²SCAN+rVV10", "program": "dft", "energy_above_hull_meV_per_atom": 9, "band_gap_eV": 0.31, "band_gap_with_spin_orbit_eV": 0.08, "magnetic_order": "none"}, "notes_on_the_results": {"notes": ["In so narrow a gap the coupling may have inverted the bands, which this calculation doesn't check."], "on_the_method": {"known_error": "In our tests on 27 semiconductors to which it gave under 1 eV, HSE06 missed the measured gap by 0.2 eV on average."}}, "run_times": {"this_property": ["HSE06 single point with band energies, 2 runs (8 atoms, bands at 2 k-points): 24 s (45 k-points) and 25 s (54 k-points) on 16 vCPUs (AMD EPYC).", "HSE06 single point (8 atoms, 16 k-points): 8 s on 16 vCPUs (AMD EPYC).", "HSE06+SOC single point (8 atoms, 45 k-points): 91 s on 16 vCPUs (AMD EPYC).", "HSE06+SOC single point with band energies (8 atoms, 45 k-points, bands at 7 k-points): 4.0 min on 32 vCPUs (AMD EPYC).", "Together these used 2.8 vCPU-hours."]}}